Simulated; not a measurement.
{"property": "capture of carriers at a defect's level", "host": "zinc-blende GaAs", "formula": "GaAs", "space_group": "F-43m", "defect": "Ga on a site of As next to Mg on a site of Ga", "symbol": "Ga_As–Mg_Ga", "level": "(0/-1)", "series": ["Capture at the levels of Ga_As–Mg_Ga in zinc-blende GaAs", "Capture at the (0/-1) level of Ga_As in zinc-blende GaAs, alone and with a neighbouring defect", "Capture at the (0/-1) level of Mg_Ga in zinc-blende GaAs, alone and with a neighbouring defect"], "method": "Every value is calculated by DFT, and not measured, in our plane-wave PAW DFT code. Each is under its method's name: the screened hybrid HSE06; DD-r²SCAN, which is r²SCAN with a share of 1/ε∞ = 0.086 of unscreened exact exchange; the middle-range hybrid HISS; or plain r²SCAN, whose gap is too narrow. The cell has 216 sites, on r²SCAN's lattice, with one mean-value k-point and smooth cutoffs centred on 300 eV (HSE06 and HISS) and 360 eV (DD-r²SCAN and r²SCAN). The defect's runs and the band edges take large frozen cores for As. Each charge's start came from a search of many sites, shapes and spins in r²SCAN and HSE06, on an earlier build. HSE06 relaxed those starts. To find two states that a downhill path joins, one charge's structure is then given the other charge and relaxed. Each method relaxed both states at those spins, and followed each along the line through the minima, with closed shells kept unpolarised. Lower electronic states were searched for at both minima's structures, and not at the other points. The points take a looser SCF tolerance than the default, which moved a test's energy by under 0.2 meV. Where the carrier leaves its orbital on the defect, the difference of the two curves is extended as a straight line. Levels have Kumagai and Oba's correction (Phys. Rev. B 89, 195205), and count from that method's own band edges. The ions beyond the cell are added, as a second vibration that a point charge displaces, to the relaxation energies, Huang–Rhys factors, light, barriers and cross-sections. Cross-sections follow Alkauskas, Yan and Van de Walle (Phys. Rev. B 90, 075202), on each method's anharmonic curves. All take HSE06's electron–phonon coupling with the bands within 26 meV of the edge, uncorrected for the cell's charge, and a point charge's Sommerfeld factor at HSE06's harmonic mean mass. That analysis is by our own code. There is no spin–orbit coupling, dispersion term, vibrational entropy or narrowing of the gap by vibrations.", "lab_check": {"result": "This kind missed most of the marks that were set before it was compared with measurements. Only its levels passed. The figures are HSE06's, mostly for Si, Ge and GaN, and no gate oxide or silicon nitride was checked.", "levels": "Passed in HSE06 and DD-r²SCAN, and missed in the other two. 55 of 57 were found, and missed by 0.13 eV on average (10% of the gap), and by up to 0.67. DD-r²SCAN's missed by 0.13, HISS's by 0.18 and r²SCAN's by 0.28. Differences within a host missed by 0.14 eV, which is 90% of their mean size, though those over 0.2 eV had the right sign in 93% of pairs. The only three in oxides (Ga₂O₃ and ZnO) were all about 0.4 eV too shallow (34 to 71% of their depth). HSE06's gaps of GaN and AlN are 8% too narrow, and the other hybrids' 5 to 16% too wide. Oxides' gaps may be further off.", "relaxation_energies": "Missed. 20 were too large by 0.17 eV on average (53% of the measured mean), as an offset and not a factor, and the other hybrids' were larger still. In GaN about 0.07 eV of that comes from how the measured ones are defined. Changes within a host were good to 28%, and those over 0.1 eV had the right sign in 96% of pairs. Ten phonon energies were 37% too low, largely as they leave out the ions beyond the cell.", "light": "Missed. All 16 energies were too low, by 0.45 eV on average (17%; DD-r²SCAN's missed by 12% and HISS's by 11%) and by up to 1.3 in ZnO, though changes over 0.2 eV within a host all had the right sign. Ten widths in GaN were within 11% on average, but their order was unreliable.", "cross_sections": "Missed badly. 30 of 44 got a value. The 16 that release under three times their relaxation energy were off by a median factor of 10, and by up to 10⁵. The other 14 were off by a median factor of about 6,000, and by up to 10¹⁰ or more, nearly all too low, as were all 7 at attractive centres.", "barriers": "Missed. The cross-sections' own had a value for only 11, which missed by 0.02 eV on average, or as much as their size. Of the 16 classical barriers on the curves, 8 were under 0.1 eV, and the rest were 0.12 to 2.3 eV. So a high barrier or a small cross-section here doesn't show that the real capture is slow."}, "known_error": "A random sample, of 69 levels of 25 defects, was repeated in HSE06 in a cell about twice as large, at one k-point. In gaps over 2 eV the levels moved by 0.3% of the gap on average, the relaxation energies by 1.5% of their mean and the barriers by 5% of theirs. In narrower gaps those were 1.3%, 7% and 27%, the last mostly in a few cases. Cross-sections typically moved under twofold, but at worst by over 10⁵ (in Ge). By the later, fuller set of those repeats, about one in nine distances between the minima, and one in seven Huang–Rhys factors, moved by 10% or more. Searching 26 crossings in all coordinates changed their barriers by about 20% of their mean, and lowered 5 by over 0.1 eV. In a small cell, VASP's HSE06 repeated 172 sums of the two relaxation energies to 0.3% of their mean in the wider gaps, and to 0.5% in the narrower. In one more it ended in another electronic state, and was 55% higher. A barrier that rests on an extended curve is rough. Searching 61 defects again, with three times the random moves, found a lower state at 7 of their 183 stable charges (4%).", "definitions": "Q is the mass-weighted distance along the straight line from the higher charge's minimum (x = 0) to the lower's (x = 1). A charge's relaxation energy is its energy at the other's structure above its own minimum. Its phonon energy is from the cell's curvature along Q about that minimum, and its Huang–Rhys factor counts the phonons in its relaxation. A barrier on the curves is the least classical energy at which the two states meet, with the carrier at its band's edge. Tunnelling or a crossing off the line can make a real activation energy far lower, and a repulsive centre's field adds to it. Marcus's is (released − λ)²/4λ, for the mean relaxation energy λ, where the two are within twofold. A capture is inverted if it releases more than the final charge's relaxation energy. Light's energies are vertical ones, between the level and that band's edge. They're given where they lie in the gap and both charges keep the carrier on the defect, and don't show that it glows. A width is at half height, for a Gaussian. It takes one vibration along the line for all those in the cell, and so is narrower than they would give wherever soft and stiff ones both take part. A cross-section is for direct capture by many phonons alone, into one final structure, and is the coefficient over √(3kT/m), with the density-of-states mass. It leaves out capture through excited or hydrogen-like states, other vibrations, Auger capture and light, so a real one can be far larger. The carrier is taken to be in its band, though many oxides trap holes by themselves. A host's atom between the sites, with an empty site beside it, has sometimes just swung aside by about 1 Å, with its bonds whole. A small v is a vacancy.", "notes_with_values_in_HSE06_unless_they_name_another_method": ["Some of these results are doubtful; see the notes after them."], "band_gap_eV": {"HSE06": 1.35, "DD-r²SCAN": 1.35, "HISS": 1.72, "r²SCAN": 0.96}, "level_above_valence_band_eV": {"HSE06": 0.3, "DD-r²SCAN": 0.31, "HISS": 0.38, "r²SCAN": 0.17}, "distance_between_the_minima_u½Å": {"HSE06": 2.21, "DD-r²SCAN": 1.98, "HISS": 2.33, "r²SCAN": 1.58}, "longest_move_of_an_atom_Å": {"HSE06": 0.12, "DD-r²SCAN": 0.11, "HISS": 0.13, "r²SCAN": 0.09}, "part_of_each_relaxation_energy_from_ions_beyond_the_cell_eV": 0.01, "states": [{"charge": 0, "net_spin_μB": 1, "structure_in_HSE06": "One Mg lies on a 4-fold site of Ga, with 3 As at 2.51 Å and 1 Ga at 3.05 Å. One Ga lies 0.46 Å from a 4-fold site of As, with 3 Ga at 2.40 to 2.49 Å and 1 Mg at 3.05 Å. Those two atoms are 3.05 Å apart.", "relaxation_is_a_rough_one_from_an_extended_curve_in": "HSE06 and DD-r²SCAN", "relaxation_energy_eV": {"HSE06": 0.14, "DD-r²SCAN": 0.11, "HISS": 0.18, "r²SCAN": 0.07}, "phonon_energy_meV": {"HSE06": 15, "DD-r²SCAN": 15, "HISS": 16, "r²SCAN": 14}, "Huang_Rhys_factor": {"HSE06": 8.6, "DD-r²SCAN": 6.8, "HISS": 10.0, "r²SCAN": 4.4}}, {"charge": -1, "net_spin_μB": 0, "structure_in_HSE06": "One Mg lies on a 4-fold site of Ga, with 3 As at 2.51 to 2.52 Å and 1 Ga at 2.95 Å. One Ga lies 0.42 Å from a 4-fold site of As, with 3 Ga at 2.39 Å and 1 Mg at 2.95 Å. Those two atoms are 2.95 Å apart.", "relaxation_energy_eV": {"HSE06": 0.19, "DD-r²SCAN": 0.16, "HISS": 0.24, "r²SCAN": 0.1}, "phonon_energy_meV": {"HSE06": 17, "DD-r²SCAN": 18, "HISS": 19, "r²SCAN": 17}, "Huang_Rhys_factor": {"HSE06": 10.0, "DD-r²SCAN": 8.5, "HISS": 12.0, "r²SCAN": 5.5}}], "electron_capture": {"reaction": "Ga_As–Mg_Ga(0) + e⁻ → Ga_As–Mg_Ga(-1)", "centre": "neutral", "energy_released_eV": {"HSE06": 1.05, "DD-r²SCAN": 1.04, "HISS": 1.33, "r²SCAN": 0.79}, "barrier_on_the_curves_eV": {"HSE06": 0.68, "DD-r²SCAN": 0.74, "HISS": 0.99, "r²SCAN": 0.54}, "Marcus's_barrier_eV": {"HSE06": 1.23, "DD-r²SCAN": 1.54, "HISS": 1.54, "r²SCAN": 1.43}, "emitted_light_eV": {"HSE06": 0.86, "DD-r²SCAN": 0.88, "HISS": 1.1, "r²SCAN": 0.68}, "its_width_at_0_K_eV": {"HSE06": 0.15, "DD-r²SCAN": 0.14, "HISS": 0.17, "r²SCAN": 0.11}, "absorbed_light_that_frees_the_carrier_eV": {"HISS": 1.51, "r²SCAN": 0.85}, "doubts_on_the_cross_section": "In HSE06 the capture releases over three times its relaxation energy, where one vibration gives far too little, and other routes usually take over. The coupling along the line is very weak, as it is where symmetry forbids it, so other vibrations, or a band just past the edge, may carry the capture.", "direct_multiphonon_cross_section_at_300_K_cm²": {"HSE06": "under 1e-24", "DD-r²SCAN": "under 1e-24", "HISS": "under 1e-24", "r²SCAN": "under 1e-24"}, "in_HSE06": {"coupling_eV_per_u½Å": 0.0003, "coupling_taken_at": "Ga_As–Mg_Ga(0)", "Sommerfeld_factor_at_300_K": 1.0}}, "hole_capture": {"reaction": "Ga_As–Mg_Ga(-1) + h⁺ → Ga_As–Mg_Ga(0)", "centre": "attractive", "energy_released_eV": {"HSE06": 0.3, "DD-r²SCAN": 0.31, "HISS": 0.38, "r²SCAN": 0.17}, "barrier_rests_on_an_extended_curve_in": "HSE06, DD-r²SCAN, HISS and r²SCAN", "barrier_on_the_curves_eV": {"HSE06": 0.06, "DD-r²SCAN": 0.12, "HISS": 0.09, "r²SCAN": 0.06}, "Marcus's_barrier_eV": {"HSE06": 0.03, "DD-r²SCAN": 0.06, "HISS": 0.04, "r²SCAN": 0.02}, "emitted_light_eV": {"HISS": 0.21, "r²SCAN": 0.1}, "its_width_at_0_K_eV": {"HISS": 0.12, "r²SCAN": 0.08}, "absorbed_light_that_frees_the_carrier_eV": {"HSE06": 0.49, "DD-r²SCAN": 0.47, "HISS": 0.62, "r²SCAN": 0.28}, "doubts_on_the_cross_section": "A value over 7.3e-14 cm² passes what s-wave scattering allows at 300 K, so it only shows that the capture is very fast.", "direct_multiphonon_cross_section_at_300_K_cm²": {"HSE06": 1e-13, "DD-r²SCAN": 2.5e-14, "HISS": 4.7e-14, "r²SCAN": 1.2e-13}, "its_range_among_the_hybrids_in_decades": 0.6, "in_HSE06": {"coupling_eV_per_u½Å": 0.035, "coupling_taken_at": "Ga_As–Mg_Ga(0)", "Sommerfeld_factor_at_300_K": 4.5, "coefficient_at_300_K_cm³_per_s": 1.6e-06, "cross_section_cm²": {"150 K": 6.9e-14, "450 K": 1.2e-13}, "its_activation_energy_near_300_K_eV": 0.01}}, "agreement_between_methods": {"the_level_lies": {"in the gap's lower half": "HSE06, DD-r²SCAN, HISS and r²SCAN"}, "the_lower_barrier_on_the_curves_is": {"the hole's": "HSE06, DD-r²SCAN, HISS and r²SCAN"}, "the_electron's_capture_is": {"inverted": "HSE06, DD-r²SCAN, HISS and r²SCAN"}, "the_hole's_capture_is": {"inverted": "HSE06, DD-r²SCAN, HISS and r²SCAN"}, "range_of_λ_among_the_hybrids_as_percent_of_its_mean": 44}, "atoms_in_HSE06": {"orbital_that_takes_the_carrier": "By Löwdin's projections at x = 0.5 and one k-point, which can make like atoms differ, it has 18% on Ga1 (mostly p), 10% on Ga4 (mostly p) and 9% on Ga3 (mostly p), and 21% on the half of the atoms that is furthest from the defect.", "bonds_and_near_distances_that_change_most_Å_from_0_to_-1": ["Mg1–Ga1 3.052 → 2.951", "Ga4–Ga1 2.488 → 2.393", "Ga3–Ga1 2.481 → 2.393", "Ga4–As5 2.479 → 2.515", "As7–Ga5 2.462 → 2.430", "Ga3–As4 2.482 → 2.514"], "columns": "atom | place at x = 0, in Å from the defect's middle | move to x = 1, in Å | moments at x = 0 and 1, in μB | Bader charges likewise", "nearest_atoms": ["Mg1 | -0.90 0.89 0.85 | 0.04 -0.04 -0.04 | 0.01 0.00 | 1.52 1.53", "Ga1 | 0.90 -0.89 -0.85 | -0.04 0.03 -0.02 | 0.20 0.00 | -0.07 -0.10", "Ga2 | 2.04 -2.05 0.90 | -0.03 0.04 -0.02 | 0.01 0.00 | 0.54 0.53", "Ga3 | 2.00 0.93 -2.12 | -0.01 -0.02 0.11 | 0.11 0.00 | 0.57 0.53", "Ga4 | -0.93 -2.01 -2.12 | 0.01 0.01 0.12 | 0.12 0.00 | 0.57 0.53", "As1 | -2.26 2.26 -0.74 | 0.01 -0.01 0.00 | 0.00 0.00 | -1.11 -1.10", "As2 | 0.72 2.24 2.23 | 0.00 -0.01 -0.01 | 0.01 0.00 | -1.09 -1.09", "As3 | -2.24 -0.73 2.23 | 0.00 0.00 -0.01 | 0.01 0.00 | -1.09 -1.09", "As4 | 3.43 -0.60 -3.44 | -0.01 0.03 0.01 | 0.04 0.00 | -0.80 -0.81", "As5 | 0.60 -3.43 -3.44 | -0.03 0.01 0.01 | 0.04 0.00 | -0.80 -0.81", "As6 | 3.45 2.23 -0.62 | 0.04 0.04 -0.01 | 0.06 0.00 | -0.79 -0.82", "As7 | -2.24 -3.45 -0.62 | -0.04 -0.04 -0.01 | 0.06 0.00 | -0.79 -0.82", "Ga5 | -3.65 -4.87 -2.06 | -0.02 -0.02 0.01 | 0.02 0.00 | 0.81 0.81"]}, "curves_in_HSE06": {"columns": "x | Q in u½Å | the cell's energy in eV above its own minimum, of Ga_As–Mg_Ga(0) | of Ga_As–Mg_Ga(-1). Brackets mark a point that the curve leaves out, as one charge's electrons are changing their state there or before it, and a dash one that wasn't obtained.", "points": ["-4.58 | -10.12 | 2.569 | (4.254)", "-3.30 | -7.29 | 1.384 | 2.740", "-2.15 | -4.75 | 0.598 | 1.555", "-1.07 | -2.37 | 0.148 | 0.705", "0.00 | 0.00 | 0.000 | 0.171", "0.25 | 0.55 | 0.008 | 0.097", "0.50 | 1.11 | 0.030 | 0.043", "0.75 | 1.66 | 0.067 | 0.011", "1.00 | 2.21 | (0.115) | 0.000", "1.90 | 4.19 | (0.384) | 0.145", "2.82 | 6.23 | (0.881) | 0.607", "3.74 | 8.28 | – | 1.403", "4.72 | 10.44 | – | 2.597"]}, "host_crystal": {"primitive_cell_Å": ["2.8340 -2.8341 0.0000", "-2.8340 0.0000 -2.8340", "2.8340 2.8341 0.0000"], "supercell_matrix": [[3, 6, 3], [3, 0, 3], [3, 0, -3]], "nearest_image_Å": 17, "means_over_directions_in_r²SCAN": {"optical_permittivity": 11.67, "static_permittivity": 13.6, "mean_longitudinal_optical_phonon_meV": 36}, "masses_of_one_band_and_valley_in_HSE06": {"electron": {"density_of_states": 0.061, "harmonic_mean": 0.061}, "hole": {"density_of_states": 0.58, "harmonic_mean": 0.13}}}, "notes_on_the_results": {"notes_with_values_in_HSE06_unless_they_name_another_method": ["In r²SCAN the carrier's orbital reaches across much of the cell, so its values may depend on the cell's size.", "In this host bonds that should be equal can come out slightly unequal. "]}, "run_times": ["HSE06 relaxation and search for lower electronic states in our DFT code, 3 runs (216 atoms): 28 to 31 s each on one H100.", "HSE06 in our DFT code: both charges' relaxations, the points of both curves, and the searches for lower electronic states (216 atoms): 228 s on one H100.", "HSE06 relaxation of the perfect supercell, and band edges in the primitive cell, in our DFT code (216 atoms): 13 s on one H200.", "HSE06 electron–phonon couplings with the band edges in our DFT code (216 atoms): 178 s on one H100.", "DD-r²SCAN in our DFT code: both charges' relaxations, the points of both curves, and the searches for lower electronic states (216 atoms): 305 s on one H100.", "DD-r²SCAN relaxation of the perfect supercell, and band edges in the primitive cell, in our DFT code (216 atoms): 17 s on one H100.", "HISS in our DFT code: both charges' relaxations, the points of both curves, and the searches for lower electronic states (216 atoms): 333 s on one H100.", "HISS relaxation of the perfect supercell, and band edges in the primitive cell, in our DFT code (216 atoms): 24 s on one H100.", "r²SCAN in our DFT code: both charges' relaxations, the points of both curves, and the searches for lower electronic states (216 atoms): 1,871 s on 32 vCPUs (Intel Xeon 6975P-C).", "r²SCAN relaxation of the perfect supercell, and band edges in the primitive cell, in our DFT code (216 atoms): 34 s on 32 vCPUs (AMD EPYC)."]}